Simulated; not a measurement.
{"formula": "AuGeAs2", "space_group": "I-42d", "property": "orbital make-up of the electronic states", "method": {"name": "r²SCAN, with Löwdin's projections of the states", "program": "our DFT code", "known_error": "In our tests on 61 crystals, our DFT code and VASP agreed within 0.05 eV on a centre and 1 point on a share nine times in ten, but another choice of orbitals often changes a share by 10 to 60% of itself, and typically moves a centre by 0.1 eV, or by 0.3 for an early metal's d and 0.7 for a metal's p."}, "notes": ["Our DFT code projects the states on free atoms' orbitals, made orthogonal by Löwdin's method, and our own script averages over energy, so counts and shares are approximate.", "A shell's centre is the mean energy of the middle 80% of its filled states, over all its element's atoms, and its marks are the means around their 10% and 90% points. Its count includes its share of the bonds, so a formally empty shell has one too.", "Energies are from the Fermi level, and states are counted down to −12 eV, or −17 for Ge 4s, Ge 4p, As 4s and As 4p. A shell may have gaps between its marks, so its centre is a mean and needn't be a level. Weight in a distant band can pull a mark far out, and the centre too.", "Densities of states are of both spins, and are converged to about 5%, except beside narrow peaks and in dips. Those at the Fermi level are averaged over about 0.1 eV, so beside a steep edge they take in its tail.", "The rest of the states lies in shells that aren't named, such as most elements' outer s, or in no orbital, as between the atoms. Most metals' empty p shells aren't projected on, so their neighbours' counts and shares take in part of that weight.", "These states are calculated without spin–orbit coupling, which would split Au 5d."], "values": {"filled_shells": {"Au 5d": {"electrons_per_atom": 9.5, "centre_eV": -4.64, "lower_mark_eV": -5.7, "upper_mark_eV": -2.4}, "Ge 4s": {"electrons_per_atom": 1.4, "centre_eV": -9.28, "lower_mark_eV": -13.1, "upper_mark_eV": -4.5}, "Ge 4p": {"electrons_per_atom": 2.4, "centre_eV": null, "lower_mark_eV": null, "upper_mark_eV": -1.4}, "As 4s": {"electrons_per_atom": 1.7, "centre_eV": -11.19, "lower_mark_eV": -13.0, "upper_mark_eV": -4.0}, "As 4p": {"electrons_per_atom": 3.5, "centre_eV": -3.52, "lower_mark_eV": -7.0, "upper_mark_eV": -0.7}}, "states_at_the_fermi_level_per_eV_per_atom": 0.4, "mean_states_per_eV_per_atom_in_ranges_from_the_fermi_level": {"−1.5 to 0 eV": 0.46, "−0.3 to 0 eV": 0.41, "0 to 0.3 eV": 0.49, "0 to 1.5 eV": 0.18}, "shares_at_the_fermi_level_percent": {"As 4p": 65, "Au 5d": 17, "Ge 4p": 8, "As 4s": 3, "Ge 4s": 2, "the rest": 6}, "states_at_the_fermi_level_per_eV_per_atom_of_its_element": {"Au 5d": 0.27, "Ge 4s": 0.025, "Ge 4p": 0.12, "As 4s": 0.028, "As 4p": 0.53}}, "structure": {"cell": {"a": 5.838, "c": 11.142}, "sites": [["Au", "4a", 0, 0, 0], ["Ge", "4b", 0, 0, 0.5], ["As", "8d", 0.256, 0.25, 0.125]], "relaxed_in": "r²SCAN", "starting_structure": "a calculated one from the Alexandria database"}, "ground_state": {"method": "r²SCAN", "program": "our DFT code", "energy_above_hull_meV_per_atom": 129, "magnetic_order": "none"}, "notes_on_the_results": {"notes": ["Part of Ge 4p lies far down, among the s bands, which pull its lower mark down to −11.8 eV, and can pull its centre too, which comes out at −4.66 eV, so neither is given as a value.", "Within 1.5 eV of the Fermi level the density of states, per eV and atom and averaged over about 0.1 eV, is highest (0.69) at the lower end of that range. Within 1.5 eV of the Fermi level it is lowest (0.013) at +1.05 eV."]}, "run_times": {"this_property": ["Our DFT code, r²SCAN single point with density of states (8 atoms, 7×7×7 k-mesh, 13×13×13 k-mesh for the density of states): 20 s on 16 vCPUs (AMD EPYC)."]}}